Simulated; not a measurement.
{"formula": "NaEuIrH6", "space_group": "F-43m", "property": "orbital make-up of the electronic states", "method": {"name": "r²SCAN, with Löwdin's projections of the states", "program": "our DFT code", "known_error": "In our tests on 61 crystals, our DFT code and VASP agreed within 0.05 eV on a centre and 1 point on a share nine times in ten, but another choice of orbitals often changes a share by 10 to 60% of itself, and typically moves a centre by 0.1 eV, or by 0.3 for an early metal's d and 0.7 for a metal's p."}, "notes": ["Our DFT code projects the states on free atoms' orbitals, made orthogonal by Löwdin's method, and our own script averages over energy, so counts and shares are approximate.", "A shell's centre is the mean energy of the middle 80% of its filled states, over all its element's atoms, and its marks are the means around their 10% and 90% points. Its count includes its share of the bonds, so a formally empty shell has one too.", "Energies are from the valence-band top, and states are counted down to −12 eV, or −17 for Eu 5d. A shell may have gaps between its marks, so its centre is a mean and needn't be a level. Weight in a distant band can pull a mark far out, and the centre too.", "The shares of the highest filled and the lowest empty state are means over any states that are degenerate with them. Those within 0.3 eV can differ, since a flatter band nearby can outweigh that state.", "The rest of the states lies in shells that aren't named, such as most elements' outer s, or in no orbital, as between the atoms. Most metals' empty p shells aren't projected on, so their neighbours' counts and shares take in part of that weight.", "The d shell of Eu is wide enough to take in part of the neighbours' states, so its weight in the filled states can be too high.", "These states are calculated without spin–orbit coupling, which would split Eu 4f and Ir 5d, and could mix or swap the make-up of the band edges.", "The remaining notes are on the crystal's structure and ground state.", "r²SCAN can make the volume of a compound of divalent Eu 5% too small.", "r²SCAN puts europium's filled 4f states too high, so the real gap may be much wider than r²SCAN's.", "With spin–orbit coupling a gap in r²SCAN is usually too narrow, so it needn't be nearer the real one than the gap without.", "r²SCAN can choose the wrong magnetic order, or give one to a crystal that really has none."], "structure": {"cell": {"a": 7.366}, "sites": [["Na", "4a", 0, 0, 0], ["Eu", "4b", 0.5, 0.5, 0.5], ["Ir", "4c", 0.25, 0.25, 0.25], ["H", "24g", 0.0227, 0.25, 0.25]], "relaxed_in": "r²SCAN", "starting_structure": "a calculated one, made by putting other elements into a structure from the Materials Project or the Crystallography Open Database and relaxing it with the learned potential PET-OMat"}, "values": {"filled_shells": {"Eu 5d": {"electrons_per_atom": 1.4, "centre_eV": -5.14, "lower_mark_eV": -8.1, "upper_mark_eV": -3.6}, "Eu 4f": {"electrons_per_atom": 6.9, "centre_eV": -0.05, "lower_mark_eV": -0.1, "upper_mark_eV": 0.0}, "Ir 5d": {"electrons_per_atom": 8.0, "centre_eV": -4.53, "lower_mark_eV": -7.4, "upper_mark_eV": -3.6}, "H 1s": {"electrons_per_atom": 1.2, "centre_eV": -5.65, "lower_mark_eV": -8.4, "upper_mark_eV": -4.1}}, "shares_within_0.3_eV_of_the_valence_band_top_percent": {"Eu 4f": 98, "Ir 5d": 1, "Eu 5d": 1}, "shares_within_0.3_eV_of_the_conduction_band_bottom_percent": {"Eu 5d": 33, "Ir 5d": 29, "H 1s": 19, "Eu 4f": 14, "the rest": 6}, "shares_of_the_highest_filled_state_percent": {"Eu 4f": 98, "H 1s": 1}, "shares_of_the_lowest_empty_state_percent": {"Eu 4f": 32, "Eu 5d": 25, "Ir 5d": 24, "H 1s": 15, "the rest": 4}, "other_spins_edge_below_the_valence_band_top_eV": 3.53, "other_spins_edge_above_the_conduction_band_bottom_eV": 0.12, "top_and_bottom_have_opposite_spins": false}, "ground_state": {"method": "r²SCAN", "program": "our DFT code", "energy_above_hull_meV_per_atom": 0, "magnetic_order": "ferromagnetic"}, "run_times": {"this_property": ["Our DFT code, r²SCAN single point with density of states (9 atoms, 7×7×7 k-mesh, 13×13×13 k-mesh for the density of states, spin-polarised): 17 s on 16 vCPUs (Intel Xeon)."]}}